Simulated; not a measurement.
{"subject": "A step of wet etching: the Si–Si bond of SiH₂(OH)–Si(SiH₃)₃, attacked in water by peracetic acid, as an oxidant, with 3 further water molecules", "context": "The cluster is a free molecule that stands for one site of silicon, with no lattice to hold it. The etchant is met in mixtures of HF, H₂O₂ and acetic acid. Clusters and etchants are crossed systematically, so this needn't be a workable etch, and one step's rate isn't a film's etch rate.", "cluster_smiles": "O[SiH2:1][Si:2]([SiH3])([SiH3])[SiH3]", "etchant_smiles": "[OH:3][O:4]C(C)=O", "numbered_atoms": "1 is the centre, 2 leaves it, and 3 or an atom like it attacks, and parts from 4. Protons on N, O, S and halogens are free to move, so the names are of the starting forms.", "total_charge": 0, "method": {"search": "A learned potential (OrbMol-v2), with a correction for the solvent that we fitted to DFT, searched at random for the complexes, intermediates and saddles, with protons passing directly or by way of the other molecules. It kept only paths on which the named etchant breaks the named bond, though a water may bind the centre too, and which leave the cluster's other bonds whole. So an attack by another of the molecules, on another bond or on a capping group may be faster. Most of that search ran on a quicker network that we taught to copy the potential, which then refined the lowest. All structures are closed shells, so no path by way of radicals, or of the solid's own electrons and holes, was searched.", "structures_and_vibrations": "B3LYP-D4 in PySCF, in a C-PCM continuum of water with SMD's radii (but at least 2 Å for metals), then converged the lowest candidates, followed each saddle downhill to both its ends by relaxations in short steps, and gave the vibrations, by differences of its forces. Its basis is def2-SVP on H to F, and def2-TZVP on heavier atoms without the main groups' f functions, with diffuse functions on N, chalcogens and halogens. Every structure, vibration and energy here is from DFT or beyond. ", "energies": "Final energies are single points by PySCF, in the def2-TZVPD basis with density fitting, in SMD's continuum of water at 25 °C, with SMD18's radii for Br and I and at least 2 Å for each metal. Elements past Kr have def2's scalar-relativistic core potentials, and there is no other relativity, no spin–orbit coupling and no counterpoise correction. The second continuum is C-PCM, with 1.2 times the van der Waals radii (1.32 Å for H, and at least 2.4 Å for metals) and no surface tensions. The values in a vacuum are on the same structures. There most ions with two or more negative charges don't bind their last electrons, which only the basis holds in. CCSD(T) is a composite estimate of its basis limit in a vacuum, with ωB97M-V's solvation energy added: Hartree–Fock in quadruple zeta, MP2's correlation extrapolated from triple and quadruple zeta (both by PySCF), and Psi4's DLPNO-CCSD(T) less its local MP2 in triple zeta, with its normal cut-offs, but for a tight one on pairs and looser ones on triples. The bases are jun-cc-pV(n+d)Z for H, B to F and Al to Cl, cc-pwCVnZ for the d block, and aug-cc-pwCVnZ less its highest diffuse shell for the heavier p block, with core potentials from Cu on. The d block's outer cores and the heavier p block's d shells are correlated, and other cores are frozen. On 14 small reactions of ours, the local approximation was 0.014 eV (0.6% of their mean size) from canonical CCSD(T) on average, and at most 0.04 eV (3%), and bound every complex a little too weakly.", "charges_and_bond_orders": "Charges, Wiberg's bond orders (both in intrinsic atomic orbitals) and frontier levels are ωB97M-V's in SMD. Atoms are numbered by their lines in that point's own structure, and angles are in degrees.", "free_energies": "A free energy adds to each method's energy the zero-point and thermal terms of a rigid rotor and harmonic oscillator, with Grimme's free-rotor entropy for soft modes, at 1 mol/L. Each state is the lowest arrangement that was found for it, with no symmetry number or entropy of conformers, so values are for one bond. Changes of conformer and of hydrogen bonds, the moves of protons away from an intermediate's centre or within the reactants' and products' complexes, and a metal's uptake of water are all taken to be fast.", "barriers_and_rates": "The barrier is the largest rise in free energy along the path, from the separate reactants, their complex, or any intermediate that is reached before that rise's top. B3LYP-D4, with estimated thermal terms, judges which minima off the path are so reached. But where such a minimum seemed deep enough to raise the barrier, and its way in lay within about 30 kJ/mol of that top, ωB97M-V at 25 °C settles it for all methods. Every method's barrier is along the path that is lowest by ωB97M-V, which needn't be its own lowest. Rates are Eyring's, with no tunnelling or recrossing. The continuum is that of pure water at 25 °C at every temperature, which is a rough stand-in for a hot or concentrated bath, and its own entropy is counted in the energy. Bringing molecules together costs a gas's entropy here, so a barrier from the separate reactants probably grows too fast with temperature, by roughly 15 kJ/mol in 100 K, and these rates give no reliable activation energy."}, "known_errors": "These calculations missed their check against measurements, in every method. On 31 measured rates of molecules in water, ωB97M-V's barriers are 13 kJ/mol (17%) off on average, which is over a hundredfold in rate. It orders 49 of 53 clearly different pairs of molecules' rates rightly, but its differences are about as far off as the measured ones are large. Against 19 etch rates of Si, Ge and their compounds, each taken as one site's barrier, it's 27 kJ/mol (30%) off, and orders only 16 of 21 clear pairs rightly, so it doesn't predict selectivities. Its 22 activation energies are 30 kJ/mol (51%) too low on average. No molecule tested an oxidation, fluoride's attack on Si, or any bond of Si or Ge but Si–O, and nothing tested HfO₂, ZrO₂, a low-k film or any III–V compound but AlN. For Si–Si and Si–H bonds, ωB97M-V's barriers are 4 kJ/mol (5%) off on average against five etch rates of silicon, in baths with no oxidant. In our oxidations by peroxides, ωB97M-V is on average 14 kJ/mol (about 12% of the barrier) above CCSD(T) at 100 highest saddles whose O–O is over 1.7 Å, by up to 49, but on average level with it at 292 shorter ones. So a barrier with a long O–O is probably too high, and its choice between two mechanisms with unlike O–O lengths is unreliable. The products' complex is the lowest oxidised form that was found, which may lie further steps beyond the last saddle. In our own tests, three new searches in place of the one, with an earlier and less thorough way of following them up, moved 102 barriers by 4 kJ/mol (6%) on average, 13 of them by over 10, and by at most 26. Converging and vibrating the structures again in a triple-zeta basis on every atom moved 21 smaller cases' barriers by 1.2 kJ/mol (1.4%) on average, and by at most 4. The forces leave out the grid's response. Adding it, on a finer grid, moved 34 structures' free energies by 0.3 kJ/mol on average (0.4% of a typical barrier), and by at most 3.", "separate_reactants": {"about": "The zero of every level is the cluster alone at 1 mol/L, and the etchant together with its waters at 1 mol/L, each in the continuum.", "cluster": {"centre": "Si2", "centre's_charge": 0.9, "centre's_neighbours": [{"atoms": "Si2–Si3", "group": "Si(Si)(Si)(Si), which leaves", "length_ang": 2.339, "bond_order": 0.96, "charge": -0.23}, {"atoms": "Si2–O1", "group": "OH", "length_ang": 1.668, "bond_order": 0.75, "charge": -0.91, "hydrogen_bonds_accepted": 0, "angle_from_the_leaving_atom": 106}, {"atoms": "Si2–H8", "group": "H", "length_ang": 1.489, "bond_order": 0.91, "charge": -0.17, "angle_from_the_leaving_atom": 111}, {"atoms": "Si2–H9", "group": "H", "length_ang": 1.489, "bond_order": 0.91, "charge": -0.17, "angle_from_the_leaving_atom": 111}], "highest_filled_eV": -9.664, "lowest_empty_eV": 0.653}, "etchant_with_its_waters": {"molecules": "C₂H₄O₃ + 3 H₂O", "highest_filled_eV": -11.032}}, "mechanism": "oxidation in several steps", "lowest_path_found": [{"point": "the reactants' complex", "molecules": "Si₅H₁₂O + C₂H₄O₃ + 3 H₂O", "free_energy_at_25_C_kJ_per_mol": {"ωB97M-V": 21.5, "PBE0-D3(BJ)": 18.2, "r²SCAN-D4": 18.8, "LC-ωPBE-D3(BJ)": 21.9, "ωB97M-V in C-PCM": 31.8}, "energy_without_thermal_terms_by_ωB97M-V_kJ_per_mol": -43.5, "centre": "Si2", "centre's_charge": 0.89, "centre's_neighbours": [{"atoms": "Si2–Si3", "group": "Si(Si)(Si)(Si), which leaves", "length_ang": 2.341, "bond_order": 0.96, "charge": -0.23}, {"atoms": "Si2–O1", "group": "OH", "length_ang": 1.658, "bond_order": 0.76, "charge": -0.89, "hydrogen_bonds_accepted": 1, "angle_from_the_leaving_atom": 107}, {"atoms": "Si2–H16", "group": "H", "length_ang": 1.49, "bond_order": 0.9, "charge": -0.17, "angle_from_the_leaving_atom": 110}, {"atoms": "Si2–H17", "group": "H", "length_ang": 1.487, "bond_order": 0.91, "charge": -0.17, "angle_from_the_leaving_atom": 111}]}, {"point": "saddle 1", "what": "Between the two ends of its descents, Si2–O7 forms and H27 moves from O7 to O14.", "unstable_mode_per_cm": "328i", "that_mode_mostly_changes": ["O7–H27", "O14–H27"], "free_energy_at_25_C_kJ_per_mol": {"ωB97M-V": 64.9, "PBE0-D3(BJ)": 63.6, "r²SCAN-D4": 53.6, "LC-ωPBE-D3(BJ)": 68.9, "ωB97M-V in C-PCM": 73.2}, "energy_without_thermal_terms_by_ωB97M-V_kJ_per_mol": 6.8, "note": "By ωB97M-V, with the thermal terms, it lies under a neighbouring minimum, and so is no barrier from that side.", "centre": "Si2", "centre's_charge": 0.91, "centre's_neighbours": [{"atoms": "Si2–Si3", "group": "Si(Si)(Si)(Si), which leaves", "length_ang": 2.354, "bond_order": 0.91, "charge": -0.23}, {"atoms": "Si2–O1", "group": "OH", "length_ang": 1.698, "bond_order": 0.69, "charge": -0.87, "hydrogen_bonds_accepted": 1, "angle_from_the_leaving_atom": 120}, {"atoms": "Si2–O7", "group": "O(O)", "length_ang": 2.214, "bond_order": 0.21, "charge": -0.46, "hydrogen_bonds_accepted": 1, "angle_from_the_leaving_atom": 82}, {"atoms": "Si2–H16", "group": "H", "length_ang": 1.483, "bond_order": 0.9, "charge": -0.18, "angle_from_the_leaving_atom": 118}, {"atoms": "Si2–H17", "group": "H", "length_ang": 1.519, "bond_order": 0.83, "charge": -0.24, "angle_from_the_leaving_atom": 98}], "other_changing_bonds": [{"atoms": "O7–H27", "length_ang": 1.292, "bond_order": 0.35}, {"atoms": "O14–H27", "length_ang": 1.14, "bond_order": 0.49}]}, {"point": "intermediate 1", "what": "an adduct", "molecules": "Si₅C₂H₁₅O₄⁻ + H₃O⁺ + 2 H₂O", "free_energy_at_25_C_kJ_per_mol": {"ωB97M-V": 67.1, "PBE0-D3(BJ)": 63.7, "r²SCAN-D4": 48.4, "LC-ωPBE-D3(BJ)": 75.1, "ωB97M-V in C-PCM": 76.7}, "energy_without_thermal_terms_by_ωB97M-V_kJ_per_mol": -5.6, "centre": "Si2", "centre's_charge": 0.97, "centre's_neighbours": [{"atoms": "Si2–Si3", "group": "Si(Si)(Si)(Si), which leaves", "length_ang": 2.385, "bond_order": 0.84, "charge": -0.24}, {"atoms": "Si2–O1", "group": "OH", "length_ang": 1.727, "bond_order": 0.63, "charge": -0.84, "hydrogen_bonds_accepted": 1, "angle_from_the_leaving_atom": 125}, {"atoms": "Si2–O7", "group": "O(O)", "length_ang": 1.864, "bond_order": 0.41, "charge": -0.52, "hydrogen_bonds_accepted": 1, "angle_from_the_leaving_atom": 82}, {"atoms": "Si2–H16", "group": "H", "length_ang": 1.54, "bond_order": 0.78, "charge": -0.27, "angle_from_the_leaving_atom": 90}, {"atoms": "Si2–H17", "group": "H", "length_ang": 1.493, "bond_order": 0.87, "charge": -0.2, "angle_from_the_leaving_atom": 119}]}, {"point": "saddle 2", "what": "Between the two ends of its descents, Si3–O7 forms, Si2–Si3 breaks and O7–O8 breaks.", "unstable_mode_per_cm": "367i", "that_mode_mostly_changes": ["O7–O8", "Si3–O7"], "free_energy_at_25_C_kJ_per_mol": {"ωB97M-V": 77.7, "PBE0-D3(BJ)": 67.7, "r²SCAN-D4": 39.1, "LC-ωPBE-D3(BJ)": 94.9, "ωB97M-V in C-PCM": 88.3}, "energy_without_thermal_terms_by_ωB97M-V_kJ_per_mol": 7.5, "centre": "Si2", "centre's_charge": 1.02, "centre's_neighbours": [{"atoms": "Si2–Si3", "group": "Si(Si)(Si)(Si), which leaves", "length_ang": 2.433, "bond_order": 0.74, "charge": -0.23}, {"atoms": "Si2–O1", "group": "OH", "length_ang": 1.725, "bond_order": 0.63, "charge": -0.85, "hydrogen_bonds_accepted": 1, "angle_from_the_leaving_atom": 130}, {"atoms": "Si2–O7", "group": "O(O)", "length_ang": 1.79, "bond_order": 0.49, "charge": -0.53, "hydrogen_bonds_accepted": 1, "angle_from_the_leaving_atom": 76}, {"atoms": "Si2–H16", "group": "H", "length_ang": 1.531, "bond_order": 0.78, "charge": -0.26, "angle_from_the_leaving_atom": 87}, {"atoms": "Si2–H17", "group": "H", "length_ang": 1.491, "bond_order": 0.87, "charge": -0.21, "angle_from_the_leaving_atom": 116}], "other_changing_bonds": [{"atoms": "Si3–O7", "length_ang": 2.659, "bond_order": 0.12}, {"atoms": "O7–O8", "length_ang": 1.581, "bond_order": 0.81}]}, {"point": "the products' complex", "molecules": "Si₅H₁₂O₂ + C₂H₄O₂ + 3 H₂O", "free_energy_at_25_C_kJ_per_mol": {"ωB97M-V": -487.7, "PBE0-D3(BJ)": -465.1, "r²SCAN-D4": -472.3, "LC-ωPBE-D3(BJ)": -478.4, "ωB97M-V in C-PCM": -482.6}, "energy_without_thermal_terms_by_ωB97M-V_kJ_per_mol": -556.5, "centre": "Si2", "centre's_charge": 1.36, "centre's_neighbours": [{"atoms": "Si2–Si3", "group": "Si(O)(Si)(Si)(Si), which leaves", "length_ang": 3.135, "bond_order": 0, "charge": 0.49}, {"atoms": "Si2–O1", "group": "OH", "length_ang": 1.644, "bond_order": 0.78, "charge": -0.91, "hydrogen_bonds_accepted": 1}, {"atoms": "Si2–O7", "group": "O(Si)", "length_ang": 1.641, "bond_order": 0.73, "charge": -1.0, "hydrogen_bonds_accepted": 0}, {"atoms": "Si2–H16", "group": "H", "length_ang": 1.477, "bond_order": 0.88, "charge": -0.19}, {"atoms": "Si2–H17", "group": "H", "length_ang": 1.479, "bond_order": 0.88, "charge": -0.2}], "imaginary_modes_counted_as_real_per_cm": ["63i"]}], "barrier": {"at_25_C_kJ_per_mol": {"ωB97M-V": 77.7, "PBE0-D3(BJ)": 67.7, "r²SCAN-D4": 53.6, "LC-ωPBE-D3(BJ)": 94.9, "ωB97M-V in C-PCM": 88.3}, "range_over_the_methods_kJ_per_mol": 41.3, "that_range_as_percent_of_ωB97M-V's_barrier": 53, "by_ωB97M-V_it_runs": "from the separate reactants to saddle 2", "its_parts_by_ωB97M-V_kJ_per_mol": {"energy_in_a_vacuum": 4.0, "the_continuum": 3.5, "zero_point_energy": 8.5, "thermal_enthalpy": -4.4, "minus_T_times_entropy": 66.1}, "the_same_rise_by_the_structures'_B3LYP-D4_kJ_per_mol": 72.0}, "rates": [{"celsius": 25, "barrier_by_ωB97M-V_kJ_per_mol": 77.7, "log10_of_the_rate_per_second_with_1_mol_per_L_of_etchant": {"ωB97M-V": -0.8, "PBE0-D3(BJ)": 0.9, "r²SCAN-D4": 3.4, "LC-ωPBE-D3(BJ)": -3.8, "ωB97M-V in C-PCM": -2.7}, "log10_of_the_dilute_rate_constant_from_the_separate_reactants_by_ωB97M-V_L_per_mol_s": -0.8}, {"celsius": 80, "barrier_by_ωB97M-V_kJ_per_mol": 89.6, "log10_of_the_rate_per_second_with_1_mol_per_L_of_etchant": {"ωB97M-V": -0.4, "PBE0-D3(BJ)": 1.1, "r²SCAN-D4": 3.3, "LC-ωPBE-D3(BJ)": -2.9, "ωB97M-V in C-PCM": -1.9}}], "another_path": {"mechanism": "oxidation in several steps", "points": ["the reactants' complex", "saddle 1", "intermediate 1", {"point": "saddle 3", "what": "Between the two ends of its descents, H36 moves from O14 to O1.", "unstable_mode_per_cm": "388i", "that_mode_mostly_changes": ["O14–H36", "O1–H36"], "free_energy_at_25_C_kJ_per_mol": {"ωB97M-V": 65.5, "PBE0-D3(BJ)": 60.9, "r²SCAN-D4": 47.7, "LC-ωPBE-D3(BJ)": 71.4, "ωB97M-V in C-PCM": 75.1}, "energy_without_thermal_terms_by_ωB97M-V_kJ_per_mol": 9.1, "note": "By ωB97M-V, with the thermal terms, it lies under a neighbouring minimum, and so is no barrier from that side.", "centre": "Si2", "centre's_charge": 0.97, "centre's_neighbours": [{"atoms": "Si2–Si3", "group": "Si(Si)(Si)(Si), which leaves", "length_ang": 2.38, "bond_order": 0.85, "charge": -0.23}, {"atoms": "Si2–O1", "group": "OH₂", "length_ang": 1.78, "bond_order": 0.54, "charge": -0.74, "hydrogen_bonds_accepted": 0, "angle_from_the_leaving_atom": 128}, {"atoms": "Si2–O7", "group": "O(O)", "length_ang": 1.82, "bond_order": 0.46, "charge": -0.56, "hydrogen_bonds_accepted": 0, "angle_from_the_leaving_atom": 83}, {"atoms": "Si2–H16", "group": "H", "length_ang": 1.534, "bond_order": 0.78, "charge": -0.27, "angle_from_the_leaving_atom": 92}, {"atoms": "Si2–H17", "group": "H", "length_ang": 1.49, "bond_order": 0.88, "charge": -0.2, "angle_from_the_leaving_atom": 118}], "other_changing_bonds": [{"atoms": "O1–H36", "length_ang": 1.164, "bond_order": 0.46}, {"atoms": "O14–H36", "length_ang": 1.25, "bond_order": 0.38}]}, {"point": "intermediate 2", "what": "an adduct", "molecules": "Si₅C₂H₁₆O₄ + 3 H₂O", "free_energy_at_25_C_kJ_per_mol": {"ωB97M-V": 31.1, "PBE0-D3(BJ)": 34.8, "r²SCAN-D4": 31.8, "LC-ωPBE-D3(BJ)": 34.4, "ωB97M-V in C-PCM": 36.0}, "energy_without_thermal_terms_by_ωB97M-V_kJ_per_mol": -31.3, "centre": "Si2", "centre's_charge": 0.85, "centre's_neighbours": [{"atoms": "Si2–Si3", "group": "Si(Si)(Si)(Si), which leaves", "length_ang": 2.354, "bond_order": 0.93, "charge": -0.22}, {"atoms": "Si2–O1", "group": "OH₂", "length_ang": 2.165, "bond_order": 0.27, "charge": -0.73, "hydrogen_bonds_accepted": 0, "angle_from_the_leaving_atom": 90}, {"atoms": "Si2–O7", "group": "O(O)", "length_ang": 1.786, "bond_order": 0.54, "charge": -0.53, "hydrogen_bonds_accepted": 0, "angle_from_the_leaving_atom": 90}, {"atoms": "Si2–H16", "group": "H", "length_ang": 1.476, "bond_order": 0.92, "charge": -0.16, "angle_from_the_leaving_atom": 124}, {"atoms": "Si2–H17", "group": "H", "length_ang": 1.478, "bond_order": 0.92, "charge": -0.16, "angle_from_the_leaving_atom": 118}], "imaginary_modes_counted_as_real_per_cm": ["22i"]}, {"point": "saddle 4", "what": "Between the two ends of its descents, Si2–O8 forms, Si3–O7 forms, Si2–Si3 breaks and O7–O8 breaks.", "unstable_mode_per_cm": "471i", "that_mode_mostly_changes": ["O7–O8", "Si3–O7"], "free_energy_at_25_C_kJ_per_mol": {"ωB97M-V": 79.2, "PBE0-D3(BJ)": 65.6, "r²SCAN-D4": 34.9, "LC-ωPBE-D3(BJ)": 99.6, "ωB97M-V in C-PCM": 86.0}, "energy_without_thermal_terms_by_ωB97M-V_kJ_per_mol": 18.6, "centre": "Si2", "centre's_charge": 0.98, "centre's_neighbours": [{"atoms": "Si2–Si3", "group": "Si(Si)(Si)(Si), which leaves", "length_ang": 2.444, "bond_order": 0.69, "charge": -0.16}, {"atoms": "Si2–O1", "group": "OH₂", "length_ang": 1.94, "bond_order": 0.38, "charge": -0.71, "hydrogen_bonds_accepted": 0, "angle_from_the_leaving_atom": 93}, {"atoms": "Si2–O7", "group": "O(O)", "length_ang": 1.723, "bond_order": 0.62, "charge": -0.57, "hydrogen_bonds_accepted": 0, "angle_from_the_leaving_atom": 70}, {"atoms": "Si2–O8", "group": "O(C)(O)", "length_ang": 2.845, "bond_order": 0.06, "charge": -0.36, "hydrogen_bonds_accepted": 0, "angle_from_the_leaving_atom": 103}, {"atoms": "Si2–H16", "group": "H", "length_ang": 1.476, "bond_order": 0.9, "charge": -0.17, "angle_from_the_leaving_atom": 127}, {"atoms": "Si2–H17", "group": "H", "length_ang": 1.479, "bond_order": 0.9, "charge": -0.17, "angle_from_the_leaving_atom": 116}], "other_changing_bonds": [{"atoms": "Si3–O7", "length_ang": 2.46, "bond_order": 0.19}, {"atoms": "O7–O8", "length_ang": 1.698, "bond_order": 0.66}]}, "the products' complex"], "barrier_at_25_C_kJ_per_mol": {"ωB97M-V": 79.2, "PBE0-D3(BJ)": 65.6, "r²SCAN-D4": 53.6, "LC-ωPBE-D3(BJ)": 99.6, "ωB97M-V in C-PCM": 86.0}}, "net_reaction": {"about": "That bond's reaction with the neutral reagent, between separate molecules in the continuum with no explicit water, each at 1 mol/L but for water, which is pure. The path's own products may differ from these, as by taking up water. Against eight measured equilibria, ωB97M-V's net reactions are 28 kJ/mol (109%) too favourable for the four in which HF replaces a borate's OH, and 6 (47%) off on average for the rest.", "smiles": "CC(=O)OO + O[SiH2][Si]([SiH3])([SiH3])[SiH3] >> CC(=O)O + O[SiH2]O[Si]([SiH3])([SiH3])[SiH3]", "free_energy_at_25_C_kJ_per_mol": {"ωB97M-V": -501.6, "PBE0-D3(BJ)": -473.3, "r²SCAN-D4": -480.5, "LC-ωPBE-D3(BJ)": -491.3, "CCSD(T)": -506.2, "ωB97M-V in C-PCM": -501.6}, "energy_without_thermal_terms_by_ωB97M-V_kJ_per_mol": -508.7}, "other_saddles_or_held_points": {"about": "These are the structures' own B3LYP-D4 energies, with no thermal terms, above the reactants' complex. None is on the paths above.", "list": [{"between": ["the reactants' complex", "intermediate 2"], "is_a_saddle": true, "energy_kJ_per_mol": 64.4, "changing_bonds_ang": ["O–H 1.56", "Si–O 1.94", "O–H 1.56", "O–H 1.02", "O–H 1.18", "O–H 1.24", "O–H 1.02"]}]}, "starts_in_the_search": 7387, "series": ["SiH₂(OH) bound to a larger piece of Si or SiGe, in which what changes is the group that leaves", "SiH₂(OH)–Si(SiH₃)₃ with each etchant"], "structures_ang": {"the separate cluster": ["O 1.822 -0.106 2.356", "Si 1.155 -1.218 1.306", "Si -0.151 0.014 -0.194", "Si -1.883 1.068 0.984", "Si 1.201 1.629 -1.225", "Si -1.049 -1.424 -1.813", "H 2.390 -0.429 3.073", "H 2.227 -1.968 0.597", "H 0.332 -2.208 2.053", "H -2.735 0.057 1.664", "H -2.736 1.860 0.059", "H -1.326 1.985 2.014", "H 0.416 2.407 -2.219", "H 2.340 0.979 -1.926", "H 1.745 2.571 -0.212", "H -1.889 -2.471 -1.175", "H 0.038 -2.091 -2.579", "H -1.894 -0.655 -2.764"], "the reactants' complex": ["O -1.164 -0.876 -0.375", "Si -1.372 -0.425 1.207", "Si -1.157 1.904 1.304", "Si -1.948 2.640 3.386", "Si 1.071 2.591 1.043", "Si -2.464 2.845 -0.400", "O 2.629 0.014 -1.604", "O 2.362 -0.624 -0.353", "C 2.475 -1.972 -0.403", "C 2.210 -2.569 0.944", "O 2.740 -2.586 -1.416", "O 0.650 -2.330 -3.397", "O -0.863 -3.324 -1.317", "O 0.143 0.275 -2.406", "H -1.082 -1.839 -0.640", "H -2.726 -0.826 1.683", "H -0.376 -1.094 2.085", "H -3.372 2.256 3.570", "H -1.154 2.042 4.492", "H -1.843 4.120 3.481", "H 1.498 2.482 -0.374", "H 1.206 4.012 1.462", "H 1.978 1.768 1.885", "H -1.919 2.473 -1.733", "H -3.866 2.358 -0.313", "H -2.475 4.329 -0.299", "H 1.692 0.194 -1.938", "H 1.251 -3.108 0.889", "H 2.154 -1.808 1.731", "H 3.002 -3.299 1.167", "H 1.507 -2.409 -2.938", "H 0.412 -1.388 -3.270", "H -0.321 -3.060 -2.104", "H -0.268 -3.859 -0.770", "H -0.396 -0.049 -1.637", "H -0.215 1.144 -2.644"], "saddle 1": ["O 1.987 1.171 0.993", "Si 1.414 1.469 -0.577", "Si 1.077 -0.326 -2.062", "Si -1.134 -1.014 -2.432", "Si 2.400 -2.119 -1.333", "Si 1.971 0.354 -4.123", "O -0.473 0.689 0.279", "O -0.914 1.567 1.332", "C -2.247 1.596 1.490", "C -2.639 2.577 2.554", "O -3.019 0.903 0.851", "O -2.922 -1.616 2.314", "O 1.517 -0.725 2.908", "O -0.454 -1.476 1.383", "H 2.917 1.426 1.093", "H 0.559 2.669 -0.745", "H 2.723 1.969 -1.163", "H -1.702 -1.755 -1.278", "H -1.192 -1.912 -3.619", "H -2.001 0.161 -2.713", "H 3.805 -1.664 -1.150", "H 2.403 -3.230 -2.323", "H 1.920 -2.660 -0.035", "H 1.332 1.614 -4.591", "H 3.434 0.597 -4.011", "H 1.755 -0.683 -5.169", "H -0.471 -0.474 0.842", "H -3.276 3.348 2.092", "H -1.769 3.049 3.027", "H -3.240 2.048 3.309", "H -3.416 -2.389 1.998", "H -3.265 -0.864 1.795", "H 1.739 -0.035 2.233", "H 2.283 -1.320 2.929", "H 0.251 -1.346 2.089", "H -1.353 -1.601 1.812"], "intermediate 1": ["O -1.598 -1.675 0.584", "Si -0.860 -1.296 -0.930", "Si -0.861 0.863 -1.944", "Si -2.586 2.082 -0.930", "Si -1.512 0.567 -4.178", "Si 1.068 2.191 -1.918", "O 0.573 -0.568 0.013", "O 1.136 -1.522 0.987", "C 2.433 -1.341 1.252", "C 3.213 -0.349 0.457", "O 2.883 -2.026 2.167", "O 0.723 -2.439 3.943", "O 0.149 1.224 2.058", "O -1.061 -0.869 2.931", "H -2.493 -2.035 0.491", "H -2.147 -1.665 -1.693", "H 0.010 -2.365 -1.504", "H -3.815 1.251 -0.810", "H -2.942 3.308 -1.696", "H -2.195 2.510 0.443", "H -2.872 -0.030 -4.268", "H -0.574 -0.335 -4.901", "H -1.539 1.864 -4.908", "H 2.234 1.448 -2.467", "H 1.411 2.626 -0.538", "H 0.893 3.419 -2.744", "H 0.317 0.764 1.200", "H 3.083 -0.533 -0.618", "H 4.270 -0.411 0.740", "H 2.828 0.662 0.662", "H 1.530 -2.382 3.381", "H 1.007 -2.176 4.833", "H -0.602 0.020 2.714", "H -0.459 1.949 1.845", "H -1.293 -1.250 1.996", "H -0.354 -1.482 3.349"], "saddle 2": ["O -2.029 -1.384 0.330", "Si -0.997 -1.137 -1.029", "Si -0.192 0.933 -2.022", "Si -1.809 2.551 -1.510", "Si -0.344 0.553 -4.333", "Si 1.913 1.876 -1.627", "O 0.357 -0.656 0.039", "O 0.581 -1.670 1.231", "C 1.798 -1.640 1.749", "C 2.872 -0.844 1.081", "O 1.960 -2.287 2.786", "O -1.779 -0.519 2.715", "O -0.081 1.273 2.001", "O -0.469 -2.187 4.184", "H -2.956 -1.529 0.087", "H -2.183 -1.051 -1.994", "H -0.372 -2.397 -1.524", "H -1.671 3.003 -0.097", "H -3.181 1.998 -1.675", "H -1.697 3.755 -2.379", "H -0.066 1.798 -5.101", "H -1.700 0.076 -4.717", "H 0.640 -0.474 -4.771", "H 2.997 0.898 -1.912", "H 2.056 2.322 -0.215", "H 2.143 3.063 -2.498", "H 0.144 0.760 1.191", "H 2.925 -1.090 0.012", "H 3.831 -1.041 1.575", "H 2.628 0.225 1.158", "H -1.277 -1.203 3.293", "H -1.139 0.263 2.550", "H -1.903 -0.925 1.775", "H -0.485 2.095 1.680", "H -0.902 -3.054 4.241", "H 0.389 -2.353 3.728"], "the products' complex": ["O 2.480 0.997 0.850", "Si 1.166 0.969 1.837", "Si -0.825 -1.343 1.117", "Si -1.316 -2.028 -1.078", "Si -2.823 -1.217 2.350", "Si 0.557 -2.990 2.081", "O -0.079 0.146 1.153", "O -0.706 1.109 -1.941", "C -1.027 2.147 -1.193", "C -2.467 2.155 -0.774", "O -0.226 3.023 -0.869", "O 2.852 -1.060 -1.001", "O 1.769 0.681 -2.764", "O 2.496 2.788 -1.115", "H 2.530 1.700 0.132", "H 0.700 2.343 2.113", "H 1.583 0.255 3.063", "H -1.687 -3.468 -0.981", "H -2.470 -1.302 -1.664", "H -0.141 -1.912 -1.978", "H -2.545 -0.861 3.768", "H -3.735 -0.190 1.780", "H -3.513 -2.535 2.318", "H 1.859 -3.072 1.364", "H -0.128 -4.306 1.974", "H 0.831 -2.715 3.517", "H 0.265 1.059 -2.210", "H -3.115 2.043 -1.656", "H -2.707 3.080 -0.238", "H -2.654 1.290 -0.119", "H 2.751 -0.441 -0.242", "H 2.148 -0.055 -2.213", "H 2.311 -1.831 -0.773", "H 1.817 0.387 -3.687", "H 1.535 3.002 -1.062", "H 2.514 2.152 -1.860"], "saddle 3": ["O -1.826 -1.431 0.459", "Si -1.105 -1.072 -1.129", "Si -0.435 1.040 -1.999", "Si -1.412 2.738 -0.714", "Si -1.440 1.200 -4.113", "Si 1.852 1.468 -2.259", "O 0.506 -1.002 -0.285", "O 0.828 -2.275 0.378", "C 1.797 -2.163 1.284", "C 2.080 -3.484 1.940", "O 2.377 -1.122 1.548", "O 1.787 1.555 1.899", "O -0.578 1.288 3.170", "O -0.935 -1.244 2.695", "H -2.796 -1.440 0.481", "H -2.534 -0.879 -1.653", "H -0.764 -2.290 -1.916", "H -2.845 2.427 -0.457", "H -1.350 4.058 -1.400", "H -0.734 2.879 0.603", "H -1.004 0.090 -5.006", "H -1.083 2.481 -4.781", "H -2.924 1.141 -4.010", "H 2.526 0.317 -2.920", "H 2.521 1.695 -0.950", "H 2.095 2.674 -3.098", "H -1.242 1.820 2.704", "H 1.515 -4.305 1.483", "H 1.812 -3.397 3.005", "H 3.160 -3.683 1.875", "H 1.969 0.624 1.641", "H 1.705 2.035 1.061", "H 0.277 1.466 2.692", "H -0.831 -0.257 2.912", "H -1.577 -1.604 3.327", "H -1.386 -1.348 1.533"], "intermediate 2": ["O 1.824 -2.003 -0.337", "Si 0.182 -0.756 -0.997", "Si 1.471 1.163 -0.553", "Si 2.445 1.175 1.580", "Si 3.212 1.218 -2.125", "Si 0.223 3.131 -0.818", "O -1.185 0.288 -1.478", "O -2.278 -0.530 -1.970", "C -3.371 -0.479 -1.185", "C -4.492 -1.274 -1.783", "O -3.428 0.147 -0.144", "O -1.740 0.776 1.989", "O -0.510 -1.318 3.252", "O 1.766 -2.417 2.263", "H 2.736 -1.846 -0.630", "H -0.506 -1.539 0.047", "H 0.405 -1.451 -2.282", "H 3.513 0.149 1.686", "H 1.439 0.931 2.644", "H 3.059 2.509 1.817", "H 4.121 2.367 -1.870", "H 2.670 1.347 -3.504", "H 4.012 -0.035 -2.054", "H 1.090 4.311 -0.550", "H -0.310 3.259 -2.199", "H -0.915 3.180 0.139", "H -0.931 -0.575 2.751", "H -4.903 -1.936 -1.007", "H -4.169 -1.858 -2.653", "H -5.283 -0.570 -2.087", "H -2.212 0.601 1.147", "H -1.205 1.566 1.825", "H -1.211 -1.977 3.359", "H 0.923 -2.025 2.613", "H 1.705 -3.365 2.458", "H 1.854 -2.166 0.655"], "saddle 4": ["O 1.877 -2.016 -0.162", "Si 0.322 -1.114 -0.892", "Si 1.317 1.096 -0.580", "Si 2.364 1.224 1.519", "Si 2.962 1.154 -2.254", "Si -0.039 2.982 -0.852", "O -0.810 0.110 -1.326", "O -2.216 -0.526 -2.035", "C -3.273 -0.380 -1.278", "C -4.536 -0.877 -1.945", "O -3.282 0.115 -0.152", "O -1.691 0.522 2.049", "O -0.386 -1.484 3.342", "O 1.901 -2.436 2.337", "H 2.771 -1.866 -0.515", "H -0.463 -1.890 0.088", "H 0.586 -1.763 -2.195", "H 3.455 0.223 1.639", "H 1.394 1.007 2.622", "H 2.954 2.581 1.675", "H 3.795 2.381 -2.141", "H 2.323 1.139 -3.597", "H 3.854 -0.033 -2.147", "H 0.749 4.222 -0.609", "H -0.586 3.048 -2.231", "H -1.166 2.965 0.117", "H -0.848 -0.777 2.823", "H -5.079 -1.519 -1.236", "H -4.332 -1.424 -2.874", "H -5.165 -0.001 -2.168", "H -2.133 0.392 1.179", "H -1.198 1.351 1.966", "H -1.043 -2.189 3.451", "H 2.623 -1.988 2.804", "H 1.057 -2.063 2.717", "H 1.939 -2.166 0.862"]}, "run_times": ["search by a learned potential (OrbMol-v2) plus a model of solvation (36 atoms): 783 s on 32 vCPUs (AMD EPYC).", "convergence of saddles, with the descents to their ends, by B3LYP-D4 in C-PCM water, in PySCF, 5 runs (36 atoms): 1,108 to 1,628 s each on 16 vCPUs (AMD EPYC).", "relaxation of the lowest candidates by B3LYP-D4 in C-PCM water, in PySCF, 5 runs (36 atoms): 68 to 1,009 s each on 16 vCPUs (AMD EPYC, Intel Xeon).", "vibrations by B3LYP-D4 in C-PCM water, in PySCF, 8 runs (36 atoms): 1,143 to 1,698 s each on 32 vCPUs (AMD EPYC, Intel Xeon).", "def2-TZVPD single points in PySCF, in four functionals in SMD water, and in ωB97M-V also in C-PCM and a vacuum, 9 runs (36 atoms): 987 to 1,515 s each on 8 vCPUs (AMD EPYC, Intel Xeon).", "search by a learned potential (OrbMol-v2) plus a model of solvation, 3 runs (18 to 19 atoms): 27 to 634 s each on 16 vCPUs (AMD EPYC).", "relaxation of the lowest candidates by B3LYP-D4 in C-PCM water, in PySCF, 2 runs (18 to 19 atoms): 91 to 293 s each on 8 vCPUs (AMD EPYC).", "vibrations by B3LYP-D4 in C-PCM water, in PySCF, 3 runs (18 to 19 atoms): 214 to 289 s each on 16 vCPUs (AMD EPYC).", "relaxation of the lowest candidates by B3LYP-D4 in C-PCM water, in PySCF, 3 runs (8 to 18 atoms): 30 to 246 s each on 4 vCPUs (AMD EPYC).", "search by a learned potential (OrbMol-v2) plus a model of solvation, 2 runs (8 to 9 atoms): 22 to 279 s each on 4 vCPUs (AMD EPYC).", "vibrations by B3LYP-D4 in C-PCM water, in PySCF, 2 runs (8 to 9 atoms): 50 to 58 s each on 4 vCPUs (AMD EPYC).", "def2-TZVPD single points in PySCF, in four functionals in SMD water, and in ωB97M-V also in C-PCM and a vacuum, 5 runs (8 to 19 atoms): 44 to 325 s each on 4 vCPUs (AMD EPYC)."]}